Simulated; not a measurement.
{"formula": "Cs4RbNaAs2", "space_group": "P-6m2", "property": "effective masses", "method": {"name": "r²SCAN+rVV10 without spin–orbit coupling or phonons, as the bare bands' conductivity masses, averaged over each edge's carriers at 300 K", "program": "The DFT code and BoltzTraP2 26.3.1"}, "notes": ["A carrier's mass is the harmonic mean over directions.", "The distance to the next band is the least at one k-point, among the states within 0.1 eV of the edge."], "caution": "Some of these results are doubtful; see the notes after them.", "structure": {"cell": {"a": 5.803, "c": 11.505}, "sites": [["Cs", "2g", 0, 0, 0.3356], ["Cs", "2h", "1/3", "2/3", 0.165], ["Rb", "1e", "2/3", "1/3", 0], ["Na", "1f", "2/3", "1/3", 0.5], ["As", "1a", 0, 0, 0], ["As", "1d", "1/3", "2/3", 0.5]], "relaxed_in": "r²SCAN+rVV10", "starting_structure": "a calculated one from the Open Quantum Materials Database"}, "values": {"electron_mass_mₑ": 0.2, "electron_masses_by_direction_mₑ": {"in the ab plane": 0.19, "along c": 0.22}, "electron_density_of_states_mass_mₑ": 0.19, "effective_density_of_conduction_states_at_300_K_per_cm3": 2e+18, "conduction_bottom_at": "Γ", "distance_to_the_next_conduction_band_eV": 1.55, "hole_mass_mₑ": 3.6, "hole_masses_by_direction_mₑ": {"in the ab plane": 2.8, "along c": 8.9}, "hole_density_of_states_mass_mₑ": 5.0, "effective_density_of_valence_states_at_300_K_per_cm3": 2.8e+20, "valence_top_at": "H", "distance_to_the_next_valence_band_eV": 0.22}, "ground_state": {"method": "r²SCAN+rVV10", "program": "dft", "energy_above_hull_meV_per_atom": 22, "magnetic_order": "none"}, "notes_on_the_results": {"notes": ["The gap of these bands, 0.15 eV, is well under HSE06's with spin–orbit coupling, 0.38, so a light band's mass is probably too light.", "The remaining notes are on the crystal's structure and ground state.", "In r²SCAN+rVV10, a gap as narrow as this crystal's is often half the real one, or less."], "on_the_method": {"known_error": "We have no test on bands as narrow as its holes', whose masses depend strongly on the functional, and whose real carriers often hop as small polarons."}}, "run_times": {"this_property": ["r²SCAN+rVV10 single point with band energies, 3 runs (8 atoms, 81 k-points): from 23 s (bands at 20 k-points) to 28 s (bands at 24 k-points) on 4 vCPUs (Intel Xeon), summing to 78 s.", "r²SCAN+rVV10 single point with band energies, 3 runs (8 atoms, 81 k-points): from 18 s (bands at 100 k-points) to 29 s (bands at 320 k-points) on 16 vCPUs (Intel Xeon), summing to 70 s.", "BoltzTraP2, band interpolation and Boltzmann transport (8 atoms, 4 bands, 132 irreducible k-points): 12 s on 4 vCPUs (AMD EPYC).", "Together these used 25 vCPU-minutes."]}}